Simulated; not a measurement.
{"formula": "Mn3Cr2Ge3O12", "space_group": "Ia-3d", "property": "refractive index and optical absorption", "method": {"name": "r²SCAN+U by independent particles, moved to HSE06's gap, without excitons, local fields, phonons or spin–orbit coupling", "program": "dft", "known_error": "We have no test on magnets, and in our tests on 54 other crystals with direct gaps over 1.2 eV, it missed the refractive index measured below the gap by 3% on average."}, "notes": ["In a magnet one shift for all transitions is crude, and those within an ion's own shell, which colour many such crystals, are missing.", "The onsets share the error of HSE06's gap. In our tests on 44 magnetic insulators of 3d metals, HSE06 missed the measured gap, mostly an edge of absorption, by 0.7 eV on average, and was usually too wide.", "The remaining notes are on the crystal's structure and ground state.", "In our tests on oxides, the gap in r²SCAN with a U missed measured ones by 0.5 eV on average, and was about as often too wide as too narrow.", "r²SCAN+U can choose the wrong magnetic order, or give one to a crystal that really has none."], "structure": {"cell": {"a": 12.048}, "sites": [["Mn", "24c", 0.125, 0, 0.25], ["Cr", "16a", 0, 0, 0], ["Ge", "24d", 0.375, 0, 0.25], ["O", "96h", 0.03, 0.0532, 0.6527]], "relaxed_in": "r²SCAN+U (U = 1.7 eV on Mn and 1 eV on Cr)", "starting_structure": "a measured one from the Crystallography Open Database"}, "values": {"refractive_index_at_long_wavelengths": 1.94, "electronic_permittivity": 3.77, "refractive_index_at_589_nm": 1.98, "abbe_number": 36, "onset_of_direct_absorption_at_1_per_μm_eV": 4.55, "onset_above_band_gap_eV": 0.9, "onset_of_direct_absorption_at_10_per_μm_eV": 4.83, "direct_absorption_at_589_nm_per_μm": 0, "efficiency_of_an_ideal_solar_cell_0.5_μm_thick_by_direct_absorption_percent": 0.0}, "ground_state": {"method": "r²SCAN+U", "program": "dft", "energy_above_hull_meV_per_atom": 10, "magnetic_order": "ferromagnetic"}, "notes_on_the_results": {"notes": ["Every transition is moved up by 1.19 eV, which makes the least direct gap 3.65 eV, as in HSE06. That is also its band gap.", "The transition across r²SCAN+U's least direct gap, at Γ, is forbidden or nearly so: its Kane energy 2|p|²/m is under 0.01 eV. The first transition at that point whose mean Kane energy is 1 eV or more lies 1.63 eV higher.", "Direct absorption that is under 1 per μm, but can still matter in a thick piece, begins at the least direct gap of 3.65 eV.", "Up to 11 eV, the mean ε₂, smoothed by 0.1 eV, has peaks of 0.96 at 4.9 eV and 5.1 at 8.1 eV."]}, "run_times": {"this_property": ["HSE06 single point (80 atoms, 2×2×2 k-mesh, spin-polarised): 52 s on 32 vCPUs (AMD EPYC).", "r²SCAN+U single point with independent-particle optics (80 atoms, 4×4×4 k-mesh, 720 bands, k·p interpolation between the k-points, spin-polarised): 4.1 min on 16 vCPUs (AMD EPYC).", "r²SCAN+U single point with independent-particle optics (80 atoms, 4×4×4 k-mesh, 1 k-point for the optics, 206 empty bands, spin-polarised): 3.7 min on 16 vCPUs (AMD EPYC).", "Together these used 2.6 vCPU-hours."]}}